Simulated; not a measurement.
{"formula": "MgTiCu2", "space_group": "P4/mmm", "property": "altermagnetism and spin splitting", "method": {"name": "r²SCAN", "program": "dft", "known_error": "Its classing of a given order agreed with a second analysis for all 137 antiferromagnets in our tests, so it is as sure as the calculated order and structure."}, "notes": ["The remaining notes are on the crystal's structure and ground state.", "r²SCAN can give a metal moments that are too large, or that the real one lacks, and can choose the wrong order."], "caution": "The crystal's structure or ground state is in some doubt; see the notes after the results.", "structure": {"cell": {"a": 3.07, "c": 6.305}, "sites": [["Mg", "1a", 0, 0, 0], ["Ti", "1b", 0, 0, 0.5], ["Cu", "2h", 0.5, 0.5, 0.2712]], "relaxed_in": "r²SCAN", "starting_structure": "a calculated one from the Alexandria database"}, "values": {"is_altermagnet": false, "largest_spin_moment_within_a_sphere_μB": 0.41}, "ground_state": {"method": "r²SCAN", "program": "dft", "energy_above_hull_meV_per_atom": 48, "magnetic_order": "antiferromagnetic", "kind_of_order_is_decided_in_this_method": false}, "notes_on_the_results": {"notes": ["In the calculated order, spins are parallel out to 6.14 Å, and opposed in half of the Ti–Ti pairs at 6.30 Å and in none at 6.86 Å. The real crystal's pattern can be another.", "It isn't an altermagnet, since a translation takes one spin's atoms to the other's, which makes the two spins' bands the same at every k-point. None of the orders that were searched is one.", "The remaining notes are on the crystal's structure and ground state.", "The magnetic order is undecided, since the lowest states are too close to rank with confidence."]}}